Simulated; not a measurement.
{"formula": "KCrSnTe3", "space_group": "P2_1/m", "property": "magnetic ground state among collinear orders", "method": {"name": "r²SCAN+rVV10", "program": "dft", "known_error": "On insulators without a U in our tests, it told rightly whether a magnet has a net moment or is an antiferromagnet in 124 of 135, missed measured ordered moments by 0.4 μB on average, and gave an order to 9 of 22 that really have none. Its competing phases and elements may have used any of our builds. Put on one zero, their energies agreed within 0.13 meV per atom in nine of ten, but about one magnetic run in fifty ended in another state."}, "notes": ["The moments are spins alone, and a site's is that within a sphere whose radius is about 0.4 of its atom's shortest bond.", "A label such as Te1 counts that element's sites, in the structure's order.", "The values with spin–orbit coupling rest on a further run, with no atom moved and the spins started along c. All the others leave it out.", "Without a U, the gap in r²SCAN+rVV10 of a compound with moments on an open d shell can be several times too narrow.", "With spin–orbit coupling a gap in r²SCAN+rVV10 is usually too narrow, so it needn't be nearer the real one than the gap without."], "caution": "Some of these results are doubtful; see the notes after them.", "structure": {"cell": {"a": 8.103, "b": 4.191, "c": 11.833, "beta": 105.17}, "sites": [["K", "2e", 0.0511, 0.25, 0.1676], ["Cr", "2e", 0.553, 0.25, 0.1515], ["Sn", "2e", 0.3604, 0.25, 0.5398], ["Te", "2e", 0.2987, 0.25, 0.9438], ["Te", "2e", 0.6087, 0.25, 0.764], ["Te", "2e", 0.8115, 0.25, 0.3653]], "relaxed_in": "r²SCAN+rVV10", "starting_structure": "a calculated one from the Alexandria database"}, "values": {"magnetic_order": "antiferromagnetic", "kind_of_order_is_decided_in_this_method": true, "net_moment_μB_per_formula_unit": 0.0, "site_moments_μB": {"Cr": [3.23, -3.23], "Te1": [0.15, -0.15], "Te2": [0.1, -0.1], "Te3": [0.06, -0.06]}, "with_spin_orbit": {"sizes_of_spin_moments_μB": {"Cr": 3.23, "Te": 0.1}}, "without_it_on_the_same_k_points": {"sizes_of_spin_moments_μB": {"Cr": 3.23, "Te": 0.1}}, "list_of_orders": [{"order": "the ground state's order (spins opposed in none of the Cr–Cr pairs at 4.05 Å, all at 8.10 Å and none at 8.77 Å)", "energy_meV_per_magnetic_atom": -1.3}, {"order": "parallel spins", "energy_meV_per_magnetic_atom": 0}, {"order": "spins opposed in none of the Cr–Cr pairs at 4.05 Å, none at 8.10 Å and all at 8.77 Å", "energy_meV_per_magnetic_atom": 5.0}, {"order": "spins opposed in none of the Cr–Cr pairs at 4.05 Å, all at 8.10 Å and all at 8.77 Å", "energy_meV_per_magnetic_atom": 6.2}, {"order": "spins opposed in all of the Cr–Cr pairs at 4.05 Å, all at 8.10 Å and none at 8.77 Å", "energy_meV_per_magnetic_atom": 36}]}, "ground_state": {"method": "r²SCAN+rVV10", "program": "dft", "energy_above_hull_meV_per_atom": 29}, "notes_on_the_results": {"notes": ["By their coarse meshes of k-points, the list's energies can be several meV off.", "Spins are parallel out to 7.18 Å, and opposed in all of the Cr–Cr pairs at 8.10 Å and in none at 8.38 Å. The spins form (1 0 −2) layers 2.7 Å apart, two up and two down.", "This is the lowest state found from 11 collinear starts. The list's distances and energies, per Cr, are from rougher runs with fewer k-points, on the structure relaxed from parallel spins. With the full k-points, and relaxed only where that promised a gain, this state lies 1.4 meV per Cr below parallel spins. Relaxing this order promised next to no gain, so its structure is the one to which the parallel start relaxed. The list leaves out further states, from +31 up.", "The ground state's band edges weren't searched for again with spin–orbit coupling, so its gap with that may be too wide."]}}